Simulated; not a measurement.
{"formula": "La3ZnGaSe7", "space_group": "P6_3", "property": "point defect", "of": {"defect": "Mg on La's site"}, "method": {"name": "HSE06 supercell at one k-point, with the atoms held where r²SCAN+rVV10 left them after a search in PBEsol, and corrected for its size", "program": "VASP 6.6.1, with our DFT code for the band gap and the permittivities, and pydefect 0.10.1 for the correction", "known_error": "Only two deep acceptors' levels were checked, which were 0.06 and 0.13 eV deeper than measured; it binds localised holes less deeply than our study in r²SCAN, by up to 2 eV in the widest gaps."}, "notes": ["Charges from +1 to −1 were calculated, in a supercell of 48 atoms whose images lie 10.6 Å apart. There, at one mean-value k-point, away from Γ, VASP relaxed ten defect structures with PBEsol, and then, with r²SCAN+rVV10, the best at each charge that the defect held. A relaxation stops, often at its first step in the second functional, once it is predicted to gain under 4 meV more in the first or 8 meV in the second, and that gain is counted. One that runs out of steps may have up to 50 meV left. The size correction (after Kumagai and Oba) uses a static permittivity of 15.5 to 16.6 by axis.", "Only the nearest neighbours are listed, so longer bonds may be left out.", "The remaining notes are on the crystal's structure and ground state.", "The gap in r²SCAN+rVV10 is typically 20 to 30% too narrow, by our tests."], "caution": "Some of these results are doubtful; see the notes after them.", "values": {"host_band_gap_eV": 2.45, "stable_charges": [0, -1], "further_charges_may_be_stable": true, "transition_levels": [{"charges": "0/-1", "above_valence_band_eV": null, "below_conduction_band_eV": null}]}, "structure": {"cell": {"a": 10.616, "c": 6.366}, "sites": [["La", "6c", 0.1458, 0.3744, 0], ["Zn", "2a", 0, 0, 0.4359], ["Ga", "2b", "1/3", "2/3", 0.5872], ["Se", "2b", "1/3", "2/3", 0.2146], ["Se", "6c", 0.0934, 0.5736, 0.7328], ["Se", "6c", 0.1007, 0.2547, 0.4677]], "relaxed_in": "r²SCAN+rVV10", "starting_structure": "a guess, made by putting other elements into another crystal's structure, and relaxing or resizing it with learned potentials"}, "ground_state": {"method": "r²SCAN+rVV10", "program": "our DFT code", "energy_above_hull_meV_per_atom": 0, "magnetic_order": "none"}, "notes_on_the_results": {"notes": ["VASP then ran HSE06 on three of the defect's structures and on the perfect cell, with the atoms held. Those are the states that were stable in r²SCAN or might become so, and the hybrid hasn't tested any other charge. The valence-band top is the perfect cell's highest level, moved by r²SCAN's step from its k-point to the true top, and the gap of 2.5 eV is HSE06's by our DFT code.", "A carrier is widely spread in the hybrid. In so small a cell its exchange with itself and the size correction then make its level too deep, so that isn't settled. In our tests such acceptors came out 0.15 to 0.35 eV deeper than measured.", "As the Fermi level rises through the gap, the defect's charge goes from 0 to −1. (0/−1) isn't settled, and came out 0.32 eV above the valence-band top and 2.14 eV below the conduction-band bottom. No positive state was found to be stable in the gap (but no starting structure put a second hole into the first one's distortion).", "Counting from the valence-band top, the study from r²SCAN+rVV10's energies, in the same gap, has (0/−1) at 0.45 eV. That study's energy at a charge of 0 isn't plain r²SCAN's, whose self-interaction tends to spread a carrier. The trapped hole's energy is taken from its orbital, as calculated in the same structure without that carrier.", "At a charge of −1, it has 5 Se at 2.65 to 2.90 Å, where La had 8 Se at 2.98 to 3.57 Å and 1 Zn at 3.49 Å (of which 1 Zn is now 3.76 Å away and 3 Se are now 3.61 to 4.21 Å away), and lies 0.7 Å off the site. At a charge of 0, with one unpaired electron and 57% of the atoms' spin on one Se, it has 5 Se at 2.58 to 2.83 Å, where La had 8 Se at 2.98 to 3.57 Å and 1 Zn at 3.49 Å (of which 1 Zn is now 3.75 Å away and 3 Se are now 3.83 to 4.34 Å away), and lies 0.9 Å off the site.", "At a charge of 0 a carrier has a wide orbital, which in so small a cell gains up to 0.11 eV too much by exchange with itself, so it may be bound that much less. With self-interaction taken out, the study in r²SCAN traps a hole 0.45 eV from the valence-band top, at a charge of 0. Methods can differ by half an eV or more on such a carrier, even on one structure.", "Much of the conduction-band bottom lies on La, whose 4f levels r²SCAN+rVV10 misplaces, so the defect's levels are less sure than usual.", "HSE06 often makes so wide a gap too narrow, by a few tenths of an eV or, in the widest, by over 2 eV, so levels may lie further from one edge or both than is given, and one just inside the true gap may be missed."]}, "run_times": {"this_property": ["Our DFT code, r²SCAN single point (24 atoms, 36 k-points): 31 s on 4 vCPUs (AMD EPYC).", "Our DFT code, r²SCAN single point (24 atoms, 96 k-points): 16 s on 16 vCPUs (AMD EPYC).", "Our DFT code, r²SCAN single point with band energies, 2 runs (24 atoms, 36 k-points): 29 s (bands at 37 k-points) and 53 s (bands at 55 k-points) on 16 vCPUs (AMD EPYC).", "Our DFT code, r²SCAN single point with band energies, 2 runs (24 atoms): 40 s (36 k-points, bands at 6 k-points) and 63 s (45 k-points, bands at 4 k-points) on 4 vCPUs.", "Our DFT code, HSE06 single point with band energies (24 atoms, 36 k-points, bands at 3 k-points): 8.3 min on 32 vCPUs (Intel Xeon).", "Our DFT code, r²SCAN DFPT Γ-point phonons, permittivity and Born charges with their ground state (24 atoms, 45 k-points, further k-points of its own for the field's response): 7.8 min on 16 vCPUs (Intel Xeon).", "pydefect, finite-size charge corrections, 21 runs: 2 to 3 s each on 4 vCPUs (AMD EPYC), summing to 52 s.", "Its runs, timed or not, include those on the perfect crystal, and the semilocal search for the defect's structures."]}}